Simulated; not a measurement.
{"formula": "Cu(C4H4N2)(SCN)", "space_group": "P2_1", "property": "large polarons", "method": {"name": "r²SCAN+rVV10, by Fröhlich's model and Feynman's solution of it, from the band masses, the Born charges and the vibrations at Γ, with the response to a field in r²SCAN", "program": "dft", "known_error": "In our tests on six simple semiconductors and halides, the electrons' coupling lay within 20% of the value that follows from measurements in five (listed by Devreese, arXiv:cond-mat/0004497) and was half of it in CuCl (whose measured phonon we took from memory), and holes, edges of d or f bands and compounds of Pb, Bi or Po weren't tested."}, "notes": ["Masses are in electron masses, at the polar phonons' energy from each band edge, and α is the Fröhlich coupling. The model leaves out short-range forces, which can trap a carrier whatever its α.", "Here k is in the reciprocal vectors of the cell that is given.", "The remaining notes are on the crystal's structure and ground state.", "r²SCAN+rVV10 puts Cu's and Ag's filled d levels too high, so such a compound's gap is typically 0.6 to 1.1 eV too narrow, and can close."], "caution": "Some of these results are doubtful; see the notes after them.", "structure": {"cell": {"a": 3.695, "b": 10.457, "c": 8.198, "beta": 98.17}, "sites": [["Cu", "2a", 0.2016, 0, 0.0967], ["C", "2a", 0.1078, 0.8489, 0.5483], ["C", "2a", 0.194, 0.7192, 0.5462], ["C", "2a", 0.2881, 0.2895, 0.0848], ["C", "2a", 0.3052, 0.6728, 0.404], ["C", "2a", 0.3201, 0.7581, 0.2753], ["N", "2a", 0.1264, 0.928, 0.4229], ["N", "2a", 0.2335, 0.8818, 0.2854], ["N", "2a", 0.2443, 0.1789, 0.097], ["H", "2a", 0.019, 0.893, 0.6557], ["H", "2a", 0.1707, 0.6583, 0.6508], ["H", "2a", 0.3812, 0.5738, 0.3914], ["H", "2a", 0.403, 0.7285, 0.1595], ["S", "2a", 0.3452, 0.4447, 0.0697]], "relaxed_in": "r²SCAN+rVV10", "starting_structure": "a measured one from the Crystallography Open Database"}, "values": {"electron_frohlich_coupling": null, "electron_polaron_binding_meV": null, "electron_polaron_mass_m_e": null, "hole_frohlich_coupling": 2.3, "hole_polaron_binding_meV": 48, "hole_polaron_mass_m_e": 4.0, "mean_longitudinal_polar_phonon_meV": 19}, "ground_state": {"method": "r²SCAN+rVV10", "program": "dft", "energy_above_hull_meV_per_atom": 309, "magnetic_order": "none"}, "notes_on_the_results": {"notes": ["ε∞ is 3.80 and ε₀ is 4.61, and 1/ε∞ − 1/ε₀, as a mean over directions, is 0.0495. The longitudinal polar modes that screen most lie between 7 and 49 meV. One mean stands for them only roughly.", "Electrons, at the zone-boundary point k = (0, 0, 0.5): the conductivity mass is 5.6, and α uses ⟨√m⟩² = 7.4. Summed over the polar modes, α is 3.57, and with a mean phonon of 20 meV the length √(ħ/2mω) is 5.1 Å. The polaron is bound by 75.0 meV, and its mass is 20. With the band's anisotropy, the coupling is taken to add to the polaron's mass as α = 4.76 would in a round band. By direction and band, the masses run from about 3.4 to 44 or more, so one mass stands for them only roughly. So heavy a carrier, with so short a length, may really be a small polaron, which this model doesn't describe. None of these numbers for the electrons counts as a value, since in r²SCAN+rVV10 another valley at a point near k = (0.5, 0.16, −0.5), or a flat stretch of the band, lies within 0.05 eV of their edge, and the model leaves that out.", "Holes, at the zone-boundary point k = (0, 0, 0.5): the conductivity mass is 1.9, and α uses ⟨√m⟩² = 2.8, over 2 bands. Summed over the polar modes, α is 2.30, and with a mean phonon of 20 meV the length √(ħ/2mω) is 8.3 Å. The polaron is bound by 48.0 meV, and its mass is 4.0. With the band's anisotropy, the coupling is taken to add to the polaron's mass as α = 3.42 would in a round band. The bands' mixing, which is left out, would make the polaron heavier. By direction and band, the masses run from about 0.80 to 78 or more, so one mass stands for them only roughly.", "With so narrow a calculated gap, ε∞ and a light band's mass can be far off, and the polarons' values with them.", "The remaining notes are on the crystal's structure and ground state.", "Its volume ends 7% smaller than in the measured structure from which it began. The calculation leaves out thermal and zero-point expansion."]}, "run_times": {"this_property": ["r²SCAN+rVV10 finite-difference Γ-point phonons with their ground state (28 atoms, 72 k-points): 24 min on 16 vCPUs (Intel Xeon).", "r²SCAN DFPT permittivity and Born charges with their ground state (28 atoms, 72 k-points, further k-points of its own for the field's response): 20 s on 16 vCPUs (AMD EPYC).", "r²SCAN+rVV10 single point with band energies, 6 runs (28 atoms, 36 k-points): from 5 s (bands at 10 k-points) to 16 s (bands at 105 k-points) on 16 vCPUs, summing to 64 s.", "Together these used 6.8 vCPU-hours."]}}